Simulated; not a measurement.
{"formula": "Cs2LaPuO6", "space_group": "Fm-3m", "property": "magnetic ground state among collinear orders", "method": {"name": "r²SCAN+U (U = 1 eV on Pu)", "program": "dft", "known_error": "Our tests don't give its error for the magnetic order of a compound of Np or Pu, and it can choose the wrong order, or give one to a crystal that really has none."}, "notes": ["The moments are spins alone, and a site's is that within a sphere whose radius is about 0.4 of its atom's shortest bond.", "The values with spin–orbit coupling rest on a further run, with no atom moved and the spins started along c. All the others leave it out. A small change in an actinide's spin doesn't show that the coupling matters little.", "The moments on plutonium are the spins alone, without the orbital moment, which opposes the spin and is usually as large or larger. The real moments on plutonium, and their order, may be quite different, or they may vanish.", "With spin–orbit coupling a gap in r²SCAN+U is usually too narrow, so it needn't be nearer the real one than the gap without."], "caution": "Some of these results are doubtful; see the notes after them.", "structure": {"cell": {"a": 8.935}, "sites": [["Cs", "8c", 0.25, 0.25, 0.25], ["La", "4a", 0, 0, 0], ["Pu", "4b", 0.5, 0.5, 0.5], ["O", "24e", 0.2738, 0, 0]], "relaxed_in": "r²SCAN+U (U = 1 eV on Pu)", "starting_structure": "a calculated one from the Alexandria database"}, "values": {"magnetic_order": "antiferromagnetic", "kind_of_order_is_decided_in_this_method": true, "net_moment_μB_per_formula_unit": 0.0, "site_moments_μB": {"Pu": [1.31, -1.31], "O": [0.08, -0.08]}, "with_spin_orbit": {"sizes_of_spin_moments_μB": {"Pu": 1.19}}, "without_it_on_the_same_k_points": {"sizes_of_spin_moments_μB": {"Pu": 1.31}}, "list_of_orders": [{"order": "the ground state's order (spins opposed in half of the Pu–Pu pairs at 6.32 Å)", "energy_meV_per_magnetic_atom": -3.9}, {"order": "parallel spins", "energy_meV_per_magnetic_atom": 0}, {"order": "spins opposed in 2/3 of the Pu–Pu pairs at 6.32 Å", "energy_meV_per_magnetic_atom": 0.0}, {"order": "no moments", "energy_meV_per_magnetic_atom": 969}]}, "ground_state": {"method": "r²SCAN+U", "program": "dft", "energy_above_hull_meV_per_atom": 30}, "notes_on_the_results": {"notes": ["By their coarse meshes of k-points, the list's energies can be several meV off.", "Spins are opposed in half of the Pu–Pu pairs at 6.32 Å and in all at 8.93 Å. The spins form alternating (111) layers, 5.2 Å apart. With its spins parallel, the net moment is 1.00 μB per formula unit, which counts the spin outside the spheres too.", "This is the lowest state found from four collinear starts. The list's distances and energies, per Pu, are from rougher runs with fewer k-points, on the structure relaxed from parallel spins. With the full k-points, and relaxed only where that promised a gain, this state lies 3.8 meV per Pu below parallel spins. Relaxing this order promised next to no gain, so its structure is the one to which the parallel start relaxed. In the list, the state at +969 is a metal.", "The electrons with a U may settle in several states, and this is the lowest that a search found in this cell."]}}